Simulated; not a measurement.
{"formula": "Cd3SiO5", "space_group": "P4/nmm", "property": "point defect", "of": {"defect": "interstitial O"}, "method": {"name": "r²SCAN supercell at one k-point, searched from several starting structures in PBEsol, relaxed in VASP, given its energies by single points in our DFT code, corrected for its size, and set against HSE06's band edges", "program": "VASP 6.6.1 for the supercells' structures, with our DFT code for their energies, our DFT code for the band edges and the permittivity, and pydefect 0.10.1 for the correction", "known_error": "This sort of defect wasn't checked systematically, but donors' levels deeper than 0.1 eV were 0.4 eV from measured ones on average, and anion vacancies' 0.6 eV; formation energies were 0.5 eV off for Schottky and Frenkel pairs, nearly all in halides, and a like calculation of neutral oxygen vacancies was 0.8 eV off. All those tests but the oxygen vacancies' had VASP's energies for the supercells, and not our DFT code's. The cells weren't relaxed again in our DFT code, which would usually change the energies only slightly. A capture's relaxation and emission peak are more sensitive to that."}, "notes": ["Charges from +2 to −2 were calculated, in a supercell of 72 atoms whose images lie 10.0 Å apart. There, at one mean-value k-point, away from Γ, VASP relaxed 18 defect structures with PBEsol, and then, with r²SCAN, the best at each charge that the defect held. A relaxation stops, often at its first step in the second functional, once it is predicted to gain under 4 meV more in the first or 8 meV in the second, and that gain is counted. One that runs out of steps may have up to 50 meV left. The size correction (after Kumagai and Oba) uses a static permittivity of 9.4 to 19.2 by axis.", "O₂ is taken as no richer than at 1000 K and 1 bar, and all else is at 0 K.", "The remaining notes are on the crystal's structure and ground state.", "The gap of an oxide of Zn, Cd, In or tetravalent Sn in r²SCAN is often half the real one."], "caution": "Some of these results are doubtful; see the notes after them.", "structure": {"origin_choice": 2, "cell": {"a": 6.827, "c": 4.997}, "sites": [["Cd", "2c", 0.25, 0.25, 0.4647], ["Cd", "4d", 0, 0, 0], ["Si", "2b", 0.75, 0.25, 0.5], ["O", "2c", 0.25, 0.25, 0.8938], ["O", "8i", 0.25, 0.5607, 0.3008]], "relaxed_in": "r²SCAN", "starting_structure": "a calculated one from the Materials Project"}, "values": {"host_band_gap_eV": 2.52, "stable_charges": [1, 0, -2], "transition_levels": [{"charges": "+1/0", "above_valence_band_eV": 1.25, "below_conduction_band_eV": 1.27}, {"charges": "0/-2", "above_valence_band_eV": 2.51, "below_conduction_band_eV": 0.01}], "formation_energy_with_fermi_level_at_valence_band_top_eV": {"+2": 0.73, "+1": 0.34, "0": 1.59, "-2": 6.61}, "formation_energy_with_fermi_level_in_mid_gap_eV": 1.59, "growth_for_these_energies": {"favours_the_defect": "most", "chemical_potentials_from_elements_at_0_K_eV": {"O": -1.1}, "in_equilibrium_with": ["O₂ gas at 1000 K and 1 bar"]}, "opposite_growth": {"chemical_potentials_from_elements_at_0_K_eV": {"O": -2.51}, "in_equilibrium_with": ["elemental Cd", "solid CdO from the Materials Project"], "adds_to_formation_energy_eV": 1.41}, "unpaired_electrons": {"+1": 1, "0": 0, "-2": 0}, "capture_of_a_carrier": {"charge_before": 1, "captures": "electron", "zero_phonon_line_eV": 1.27, "relaxation_energy_eV": null, "mean_phonon_energy_meV": null, "huang_rhys_factor": null, "classical_barrier_to_nonradiative_capture_eV": null, "emission_peak_if_radiative_eV": null, "emission_width_at_300_K_eV": null}}, "ground_state": {"method": "r²SCAN", "program": "our DFT code", "energy_above_hull_meV_per_atom": 1, "magnetic_order": "none"}, "notes_on_the_results": {"notes": ["Aligned by the mean electrostatic potential, HSE06's valence-band top lies 0.70 eV below r²SCAN's, and its conduction-band bottom 0.27 eV above r²SCAN's, whose gap is 1.54 eV with the supercell's settings. Unless it is said below, a deep level stays put while those edges move, so its depth changes by that edge's shift.", "The formation energies and levels are from single points in our DFT code with r²SCAN, at the same k-point, on the structures that VASP relaxed: the perfect cell's and the defect's at charges of +2, +1, 0, −1 and −2, and also as the trapped hole distorts it. The elements' energies are our DFT code's too, as the chemical potentials are. The structures, the spins, the orbitals that decide which states count and the relaxation that follows a capture are VASP's. So are r²SCAN's own gap and band edges above.", "The level (0/−2) takes more than one electron at once (negative U), and there the charge −1 lies 0.62 eV higher with its hole self-trapped (and its self-interaction taken out).", "At a charge of −2, it has 1 Si at 1.76 Å and 3 Cd at 2.12 to 2.27 Å, and one O atom has moved 0.9 Å away from it. At a charge of 0, it has 1 O at 1.52 Å, and one O atom has moved 0.8 Å away from it. At a charge of +1, with one unpaired electron and 89% of the atoms' spin on two O, it has 1 O at 1.35 Å, and one O atom has moved 0.7 Å away from it.", "From its element at 0 K, whatever else that would form, it costs 1.10 eV less.", "At a charge of +1 the defect can capture an electron from the conduction-band bottom, which frees 1.27 eV. The energy that the atoms then give to phonons is uncertain, since before they move the captured carrier may lie partly in a band, so it isn't given, and nor is what follows from it. Any error in HSE06's gap passes into these energies.", "That near the conduction-band bottom, and at so high a charge, (0/−2) may not lie in the gap at all, given the error of the correction for the cell's size.", "With the Fermi level at the valence-band top, the formation energy is 4.72 eV at a charge of −1. By these runs that charge is never stable.", "At a charge of +2, where it isn't stable, the last carriers may be the band's own, which only so small a cell holds near the defect. The level (0/−2) lies inside r²SCAN's own conduction band, and would leave the gap if it moved with that edge to HSE06's. Each charge's spin was chosen at a k-point that splits degenerate levels, and in PBEsol unless another came close there, so a higher one may be the true one. Only its likeliest places were calculated, so a lower one may have been missed. Only the nearest neighbours are listed, so longer bonds may be left out. HSE06 often makes so wide a gap too narrow, by a few tenths of an eV or, in the widest, by over 2 eV, so levels may lie further from one edge or both than is given, and one just inside the true gap may be missed. The edges' error also passes into the formation energies of charged states, and of those with a shallow or localised carrier."]}, "run_times": {"this_property": ["Our DFT code, r²SCAN single point (18 atoms, 48 k-points): 8 s on 4 vCPUs (Intel Xeon 6975P-C).", "Our DFT code, HSE06 single point with band energies (18 atoms, 54 k-points, bands at 1 k-point): 34 s on 16 vCPUs (AMD EPYC).", "Our DFT code, r²SCAN single point with band energies (18 atoms, 108 k-points, bands at 4 k-points): 18 s on 4 vCPUs (AMD EPYC).", "Our DFT code, r²SCAN DFPT Γ-point phonons, permittivity and Born charges with their ground state (18 atoms, 72 k-points, further k-points of its own for the field's response): 83 s on 16 vCPUs (AMD EPYC).", "pydefect, finite-size charge corrections, 26 runs: 2 to 5 s each on 4 vCPUs, summing to 64 s.", "Our DFT code, r²SCAN single point, 7 runs (1 k-point): from 34 s (72 atoms) to 3.1 min (73 atoms, spin-polarised, charged cell) on 4 vCPUs (Intel Xeon), summing to 14 min.", "Our DFT code, r²SCAN single point with band energies (18 atoms, 108 k-points, bands at 14 k-points): 18 s on 4 vCPUs (Intel Xeon).", "Its runs, timed or not, include those on the perfect crystal, and any on an element, but not those behind its hull of competing phases."]}}